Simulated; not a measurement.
{"formula": "La2Ni3RuGa4", "space_group": "P-4m2", "property": "Mössbauer parameters", "of": {"nucleus": "99Ru"}, "method": {"name": "r²SCAN", "program": "dft", "known_error": "In our tests its isomer shifts missed 11 measured ones by 0.06 mm/s on average, of a range of 1.9."}, "notes": ["The parameters are for atoms at rest. Velocities are for the γ ray of 89.4 keV. The coupling is eQVzz, for the excited level's tabulated quadrupole moment Q of +231 mb (Stone, IAEA, INDC(NDS)-0833, 2021).", "The isomer shift is against Ru metal, from the density at the nucleus by a straight line that is fitted to the measured shifts of 11 sites. Four of those are complex ions, which we calculated in salts of our own choice. We haven't compared this nucleus's calculated couplings with measured ones."], "structure": {"cell": {"a": 4.242, "c": 9.806}, "sites": [["La", "2g", 0, 0.5, 0.2436], ["Ni", "1a", 0, 0, 0], ["Ni", "2g", 0, 0.5, 0.6237], ["Ru", "1b", 0.5, 0.5, 0], ["Ga", "1c", 0.5, 0.5, 0.5], ["Ga", "1d", 0, 0, 0.5], ["Ga", "2g", 0, 0.5, 0.8729]], "relaxed_in": "r²SCAN", "starting_structure": "a calculated one from the Alexandria database"}, "values": {"sites": {"Ru": {"isomer_shift_mm_per_s": -0.27, "quadrupole_coupling_mm_per_s": 0.51, "Vzz_1e21_V_per_m2": 6.63, "asymmetry": 0, "Vzz_axis": "along c"}}}, "ground_state": {"method": "r²SCAN", "program": "dft", "energy_above_hull_meV_per_atom": 1, "magnetic_order": "none"}, "notes_on_the_results": {"notes": ["By Löwdin's projections, Ru's d orbitals hold 7.53 electrons, and dxy + dx²−y² − (dxz + dyz)/2 − dz² is −0.19, with z along the axis of Vzz. These counts move charge from anions to cations, so they compare only between sites with like neighbours, and to about 0.03 electron. A positive imbalance makes Vzz more positive, but uneven p orbitals, which aren't counted, often outweigh it."]}, "run_times": {"this_property": ["r²SCAN single point with electric field gradients, 2 runs (10 atoms): 24 s (1,152 k-points) and 43 s (2,250 k-points) on 16 vCPUs (AMD EPYC).", "r²SCAN single point (10 atoms, 486 k-points): 48 s on 4 vCPUs (AMD EPYC).", "Together these used 21 vCPU-minutes."]}}